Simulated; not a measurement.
{"formula": "ZrCr2Al4", "space_group": "I4/mmm", "property": "magnetic ordering temperature, exchange couplings and magnons", "method": {"name": "r²SCAN linear response, with a classical Monte Carlo", "program": "The DFT code and UppASD 6.0.2"}, "notes": ["The spins are turned slightly, with all the electrons free to relax, and the energy is mapped on E = −Σ J e·e over pairs of unit vectors, so a positive J favours parallel spins.", "The response is on a k-mesh of 432 points, with 152 empty bands and a smearing of 0.1 eV.", "The model leaves out anisotropy, which can hold a collinear order against a small gain.", "The Curie–Weiss temperature is much rougher than an ordering temperature, and can have the wrong sign where couplings compete.", "A coupling's neighbours are the number of such pairs that an atom of its first site has, on average.", "The remaining notes are on the crystal's structure and ground state.", "r²SCAN puts the magnetic metals Cr, Fe and Co too low in energy beside many of their compounds, so one that has been made can seem unstable, most of all where that element is among its competing phases.", "r²SCAN can give a metal moments that are too large, or that the real one lacks, and can choose the wrong order."], "caution": "Some of these results are doubtful; see the notes after them.", "values": {"neel_temperature_K": null, "mean_field_temperature_K": null, "curie_weiss_temperature_K": -1660, "model_keeps_the_order": false, "magnon_bandwidth_meV": null, "mean_spins_with_what_they_induce_μB": {"Cr": 2.64}, "chief_couplings": [{"pair": "Cr–Cr", "distance_Å": 2.55, "neighbours": 2, "spins": "opposed", "J_meV": -198.9}, {"pair": "Cr–Cr", "distance_Å": 4.66, "neighbours": 4, "spins": "parallel", "J_meV": 3.6}, {"pair": "Cr–Cr", "distance_Å": 5.11, "neighbours": 2, "spins": "parallel", "J_meV": 8.2}, {"pair": "Cr–Cr", "distance_Å": 5.32, "neighbours": 8, "spins": "opposed", "J_meV": 1.3}, {"pair": "Cr–Cr", "distance_Å": 6.91, "neighbours": 8, "spins": "parallel", "J_meV": -2.6}, {"pair": "Cr–Cr", "distance_Å": 7.07, "neighbours": 4, "spins": "opposed", "J_meV": -15.1}, {"pair": "Cr–Cr", "distance_Å": 7.07, "neighbours": 4, "spins": "opposed", "J_meV": -6.4}]}, "structure": {"cell": {"a": 6.594, "c": 5.106}, "sites": [["Zr", "2a", 0, 0, 0], ["Cr", "4d", 0, 0.5, 0.25], ["Al", "8h", 0.3046, 0.3046, 0]], "relaxed_in": "r²SCAN", "starting_structure": "a calculated one from the Alexandria database"}, "ground_state": {"method": "r²SCAN", "program": "dft", "energy_above_hull_meV_per_atom": 68, "magnetic_order": "antiferromagnetic"}, "notes_on_the_results": {"notes": ["In this calculation it is a metal.", "All of one atom's couplings add up to: Cr +514 meV. In such a sum each counts as positive where it favours this order. The model fades them out between 7 and 14 Å, and each sum is of the faded ones, though the chief couplings are given whole. In the model, parallel spins lie 472 meV per spin above this order, with the structure held.", "Cooled in UppASD, the model ends in another collinear order, 20 meV per spin below this order. That gain is 7.1% of the cooled state's energy. In that state the Cr–Cr pairs at 4.66 Å that are parallel in this order have a mean cosine of −1.00, and the Cr–Cr pairs at 6.91 Å that are parallel in this order have a mean cosine of −1.00.", "In a classical Monte Carlo (UppASD) the cooled state orders at 1330 K, against 2140 K in mean field. Since that state isn't the collinear order that was calculated, neither of its temperatures is given as a value."]}, "run_times": {"this_property": ["r²SCAN single point (14 atoms, 72 k-points, spin-polarised, light settings): 17 s on 4 vCPUs (Intel Xeon).", "r²SCAN single point with exchange couplings (14 atoms, 432 k-points, spin-polarised): 9.3 min on 16 vCPUs (AMD EPYC).", "UppASD, classical Heisenberg Monte Carlo temperature scan with the model's ground state (4 spins and 396 couplings per cell, supercells of some thousands of spins): 39 s on 16 vCPUs (AMD EPYC).", "Together these used 2.7 vCPU-hours."]}}